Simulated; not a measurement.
{"formula": "Nb2Fe2BiSb", "space_group": "Pm", "property": "relaxed structure and formation energy", "method": {"name": "r²SCAN", "program": "dft", "known_error": "On compounds other than oxides and halides in our tests, it missed measured formation enthalpies by 0.06 eV per atom and volumes by 1.6% on average. Its competing phases and elements may have used any of our builds. Put on one zero, their energies agreed within 0.13 meV per atom in nine of ten, but about one magnetic run in fifty ended in another state."}, "notes": ["A learned potential took the relaxation's first steps, and DFT finished it. No distortion of lower symmetry was looked for, except any that an order of spins or orbitals brings, so the crystal may be unstable against one.", "The values with spin–orbit coupling rest on a further run, with no atom moved. All the others leave it out. In our tests on four compounds of Pb, formation energies lay 0.12 eV per atom below measured enthalpies on average without the coupling, and 0.03 below with it.", "The hull is built from a list of measured and predicted phases of these elements, in the same method. Most of those were relaxed by a learned potential and then loosely by DFT, which in a few left the potential's cell as it was.", "In our tests the cohesive energies of 22 transition metals missed by 0.4 eV per atom on average, and a compound carries its elements' errors in proportion.", "Without spin–orbit coupling, which lowers free atoms of Tl, Pb, Bi and Po, the cohesive energy is too high.", "A label such as Nb1 counts that element's sites, in the structure's order.", "Our list of phases has no other structure of this formula, so none was compared.", "r²SCAN puts the magnetic metals Cr, Fe and Co too low in energy beside many of their compounds, so one that has been made can seem unstable, most of all where that element is among its competing phases. In our tests, the formation energies of CoSb, Co₂P, Zr₂Co, HfCo₂, FeGe, FeSi and Cr₃Si lay about 0.1 to 0.2 eV per atom above measured ones, but those of Pt's alloys with Cr or Fe (CrPt₃, FePt, FePt₃ and Fe₃Pt) lay about as far below."], "caution": "Some of these results are doubtful; see the notes after them.", "structure": {"cell": {"a": 10.367, "b": 4.228, "c": 10.384, "beta": 109.52}, "sites": [["Nb", "1a", 0, 0, 0], ["Nb", "1a", 0.2452, 0, 0.7509], ["Nb", "1a", 0.4967, 0, 0.5037], ["Nb", "1a", 0.7462, 0, 0.2579], ["Nb", "1b", 0.1218, 0.5, 0.384], ["Nb", "1b", 0.3713, 0.5, 0.1277], ["Nb", "1b", 0.6201, 0.5, 0.876], ["Nb", "1b", 0.8742, 0.5, 0.6261], ["Fe", "1a", 0.0009, 0, 0.7515], ["Fe", "1a", 0.2442, 0, 0.5066], ["Fe", "1a", 0.5013, 0, 0.2576], ["Fe", "1a", 0.7464, 0, 0.0021], ["Fe", "1b", 0.124, 0.5, 0.1226], ["Fe", "1b", 0.3686, 0.5, 0.8741], ["Fe", "1b", 0.6169, 0.5, 0.624], ["Fe", "1b", 0.8726, 0.5, 0.3848], ["Bi", "1a", 0.2465, 0, 0.2547], ["Bi", "1a", 0.4966, 0, 0.0032], ["Bi", "1a", 0.7477, 0, 0.752], ["Bi", "1b", 0.8732, 0.5, 0.1294], ["Sb", "1a", 0.9965, 0, 0.5037], ["Sb", "1b", 0.1227, 0.5, 0.876], ["Sb", "1b", 0.3714, 0.5, 0.6283], ["Sb", "1b", 0.6211, 0.5, 0.3794]], "relaxed_in": "r²SCAN", "before_relaxation": {"source": "a calculated one from the Open Quantum Materials Database", "space_group": "Pm", "cell": {"a": 10.421, "b": 4.251, "c": 10.434, "beta": 109.5}, "sites": [["Nb", "1a", 0, 0, 0], ["Nb", "1a", 0.2451, 0, 0.7507], ["Nb", "1a", 0.4971, 0, 0.5034], ["Nb", "1a", 0.7468, 0, 0.258], ["Nb", "1b", 0.1223, 0.5, 0.3838], ["Nb", "1b", 0.3718, 0.5, 0.1276], ["Nb", "1b", 0.6198, 0.5, 0.8754], ["Nb", "1b", 0.8748, 0.5, 0.6259], ["Fe", "1a", 0.0012, 0, 0.7514], ["Fe", "1a", 0.2447, 0, 0.5065], ["Fe", "1a", 0.502, 0, 0.2576], ["Fe", "1a", 0.7464, 0, 0.0019], ["Fe", "1b", 0.1241, 0.5, 0.1227], ["Fe", "1b", 0.3682, 0.5, 0.8738], ["Fe", "1b", 0.6172, 0.5, 0.6235], ["Fe", "1b", 0.8733, 0.5, 0.3849], ["Bi", "1a", 0.247, 0, 0.2544], ["Bi", "1a", 0.4965, 0, 0.0029], ["Bi", "1a", 0.748, 0, 0.7516], ["Bi", "1b", 0.8731, 0.5, 0.1293], ["Sb", "1a", 0.997, 0, 0.5034], ["Sb", "1b", 0.1226, 0.5, 0.8761], ["Sb", "1b", 0.3715, 0.5, 0.6278], ["Sb", "1b", 0.6218, 0.5, 0.3791]]}}, "values": {"formation_energy_eV_per_atom": -0.044, "energy_above_hull_meV_per_atom": 141, "cohesive_energy_eV_per_atom": 4.55, "band_gap_eV": 0.77, "gap_is_direct": false, "least_direct_gap_eV": 1.05, "density_g_per_cm3": 9.73, "volume_Å3_per_atom": 17.87, "magnetic_order": "none", "formation_energy_with_spin_orbit_eV_per_atom": -0.019, "band_gap_with_spin_orbit_eV": 0.76, "least_direct_gap_with_spin_orbit_eV": 1.04, "dimensions_of_bonding": 3, "is_polar": true, "nearest_neighbours_Å": {"Nb–Fe": 2.5, "Fe–Sb": 2.55, "Fe–Bi": 2.59}, "neighbours": {"Nb1 and Nb6": "4 Fe at 2.55 to 2.64 Å, 2 Sb at 2.97 to 3.00 Å and 4 Bi at 2.99 to 3.03 Å", "Nb2": "4 Fe (2 at 2.53 and 2 at 2.58 Å), 5 Sb (1 at 2.97, 2 at 2.98 and 2 at 2.99 Å) and 1 Bi at 3.02 Å", "Nb3 and Nb8": "4 Fe at 2.50 to 2.66 Å, 4 Sb at 2.96 to 2.99 Å and 2 Bi at 2.99 to 3.01 Å", "Nb4 and Nb5": "4 Fe at 2.54 to 2.72 Å, 3 Sb at 2.96 to 2.97 Å and 3 Bi at 3.01 to 3.03 Å", "Nb7": "4 Fe (3 at 2.60 and 1 at 2.61 Å), 1 Sb at 2.97 Å and 5 Bi (4 at 3.00 and 1 at 3.03 Å)", "Fe1, Fe2 and Fe8": "4 Nb at 2.50 to 2.63 Å, 3 Sb at 2.56 to 2.59 Å and 1 Bi at 2.62 to 2.65 Å", "Fe3, Fe6 and Fe7": "4 Nb at 2.54 to 2.66 Å, 2 Sb at 2.55 to 2.56 Å and 2 Bi at 2.61 to 2.63 Å", "Fe4": "4 Bi (1 at 2.59 and 3 at 2.60 Å) and 4 Nb (2 at 2.60, 1 at 2.64 and 1 at 2.66 Å)", "Fe5": "4 Nb (1 at 2.55, 2 at 2.58 and 1 at 2.72 Å), 1 Sb at 2.56 Å and 3 Bi (2 at 2.61 and 1 at 2.62 Å)", "Bi1, Bi2, Bi3 and Bi4": "4 Fe at 2.59 to 2.65 Å and 6 Nb at 2.99 to 3.03 Å", "Sb1, Sb2, Sb3 and Sb4": "4 Fe at 2.55 to 2.59 Å and 6 Nb at 2.96 to 3.00 Å"}, "lowest_mixture_of_other_formulas": [{"formula": "Nb3Sb", "space_group": "Pm-3n", "share_of_atoms": 0.333, "formation_energy_eV_per_atom": -0.364, "structure_is_from": "the Materials Project"}, {"formula": "NbFeSb", "space_group": "F-43m", "share_of_atoms": 0.25, "formation_energy_eV_per_atom": -0.256, "structure_is_from": "the Materials Project"}, {"formula": "Fe", "share_of_atoms": 0.25}, {"formula": "Bi", "share_of_atoms": 0.167}], "energy_above_that_mixture_meV_per_atom": 141}, "notes_on_the_results": {"notes": ["The formation energy is relative to bcc Nb, ferromagnetic bcc Fe, rhombohedral Bi and rhombohedral Sb.", "No moments survive from a start with parallel spins.", "The band gap is indirect, from the zone-boundary point k = (0.5, 0.5, −0.5) to the zone-boundary point k = (0, 0.5, 0). The least direct gap lies at a point near k = (0.09, 0.5, −0.09). Here k is in the reciprocal axes of the conventional cell.", "Without spin–orbit coupling, a narrow gap in r²SCAN of a compound of Sb, Te, Hg or Tl can be too wide as well as too narrow."]}, "run_times": {"relaxation_and_ground_state": ["The learned potential PET-OMat, first guess at the structure, which DFT may not use (24 atoms): 9 s on 4 vCPUs (Intel Xeon).", "r²SCAN single point, 2 runs (24 atoms): 46 s (36 k-points) and 3.7 min (24 k-points, spin-polarised) on 4 vCPUs (Intel Xeon).", "r²SCAN single point, 2 runs (24 atoms): 19 s (100 k-points) and 25 s (128 k-points) on 16 vCPUs (AMD EPYC).", "r²SCAN relaxation (24 atoms, 48 k-points, 5 steps): 17 s on 16 vCPUs (AMD EPYC).", "r²SCAN single point with band energies, 3 runs (24 atoms, 60 k-points): from 22 s (bands at 30 k-points) to 45 s (bands at 125 k-points) on 16 vCPUs (AMD EPYC), summing to 95 s.", "r²SCAN+SOC single point with band energies (24 atoms, 36 k-points, bands at 13 k-points): 47 s on 16 vCPUs (AMD EPYC).", "Together these used 73 vCPU-minutes."]}}